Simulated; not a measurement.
{"formula": "HfPd6Te", "space_group": "P4/mmm", "property": "plasma frequency and Fermi velocity", "method": {"name": "r²SCAN", "program": "The DFT code and BoltzTraP2 26.3.1", "known_error": "In our tests on 28 metals, its plasma frequencies missed the measured ones by 13% in the median and were mostly too high, most of all in the magnets Fe and FeSn, at 1.7 and 2.6 times the measured."}, "notes": ["BoltzTraP2 interpolated the bands from 936 irreducible k-points. The sums over the Fermi surface are at 300 K, without spin–orbit coupling. The plasma frequency is Drude's, unscreened. All electrons are taken to have one mean free path λ, which isn't calculated. Correlations that make electrons heavier are left out."], "values": {"plasma_frequency_eV": 3.67, "rms_fermi_velocity_1e5_m_per_s": 3.94, "resistivity_times_mean_free_path_1e-16_ohm_m2": 16.3, "lowest_plasma_frequency_eV": 3.15, "highest_plasma_frequency_eV": 3.91, "resistivity_times_mean_free_path_along_best_axis_1e-16_ohm_m2": 14.6, "resistivity_times_mean_free_path_along_worst_axis_1e-16_ohm_m2": 21.1}, "structure": {"cell": {"a": 4.007, "c": 8.14}, "sites": [["Hf", "1a", 0, 0, 0], ["Pd", "1c", 0.5, 0.5, 0], ["Pd", "1d", 0.5, 0.5, 0.5], ["Pd", "4i", 0, 0.5, 0.2374], ["Te", "1b", 0, 0, 0.5]], "relaxed_in": "r²SCAN", "starting_structure": "a calculated one from the Alexandria database"}, "ground_state": {"method": "r²SCAN", "program": "dft", "energy_above_hull_meV_per_atom": 57, "magnetic_order": "none"}, "notes_on_the_results": {"notes": ["The plasma frequency is 3.91 eV in the ab plane and 3.15 along c, with a root mean square of 3.67. On their own k-mesh, these sums have 0.54 states per eV and atom at the Fermi level.", "The resistivity times λ is 14.6 × 10⁻¹⁶ Ω m² in the ab plane and 21.1 along c, with a harmonic mean of 16.3."]}, "run_times": {"this_property": ["r²SCAN single point with band energies, 2 runs (8 atoms, 384 k-points): 19 s (bands at 65 k-points) and 29 s (bands at 160 k-points) on 4 vCPUs (AMD EPYC).", "r²SCAN single point with band energies, 5 runs (8 atoms, 384 k-points): from 11 s (bands at 369 k-points) to 18 s (bands at 936 k-points) on 16 vCPUs (AMD EPYC), summing to 77 s.", "BoltzTraP2, band interpolation and Boltzmann transport, 4 runs (8 atoms, 6 bands): from 5 s (65 irreducible k-points) to 14 s (936 irreducible k-points) on 4 vCPUs (Intel Xeon), summing to 31 s.", "Together these used 26 vCPU-minutes."]}}